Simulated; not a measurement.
{"formula": "ZrI4", "space_group": "C2/c", "property": "band gap", "method": {"name": "HSE06, without phonons or spin–orbit coupling, but for the values that name the coupling", "program": "dft", "known_error": "In our tests on 150 semiconductors to which it gave 1 to 4 eV, HSE06 missed the measured gap by 0.3 eV on average, and was up to about 1 eV too narrow in ionic ones."}, "notes": ["The change that spin–orbit coupling makes to the gap is from HSE06 made self-consistent with it.", "HSE06's band edges weren't searched for again with the coupling, so its gap with that may really be narrower.", "In our tests on 16 gaps under 4 eV, HSE06 with the coupling was 0.2 eV narrower than measured on average, and it can be 1 eV narrower in an ionic crystal."], "caution": "The crystal's structure or ground state is in some doubt; see the notes after the results.", "structure": {"cell": {"a": 11.826, "b": 11.837, "c": 12.982, "beta": 116.33}, "sites": [["Zr", "8f", 0.078, 0.1398, 0.1247], ["I", "8f", 0.0537, 0.3681, 0.1159], ["I", "8f", 0.0639, 0.117, 0.6207], ["I", "8f", 0.1754, 0.1172, 0.3705], ["I", "8f", 0.1882, 0.3756, 0.8652]], "relaxed_in": "r²SCAN+rVV10", "starting_structure": "a calculated one from the Materials Cloud three-dimensional crystals database, as copied in the data set Massive Atomic Diversity"}, "values": {"band_gap_eV": 2.56, "gap_type": "direct", "valence_top_at": "Γ", "conduction_bottom_at": "Γ", "least_direct_gap_eV": 2.56, "band_gap_with_spin_orbit_eV": 2.26, "least_direct_gap_with_spin_orbit_eV": 2.26}, "ground_state": {"method": "r²SCAN+rVV10", "program": "dft", "energy_above_hull_meV_per_atom": 0, "band_gap_eV": 2.02, "band_gap_with_spin_orbit_eV": 1.76, "magnetic_order": "none"}, "notes_on_the_results": {"notes": ["The remaining notes are on the crystal's structure and ground state.", "The ground state's band edges weren't searched for again with spin–orbit coupling, so its gap with that may be too wide."]}, "run_times": {"this_property": ["HSE06 single point with band energies (20 atoms, 12 k-points, bands at 5 k-points): 51 s on 32 vCPUs (AMD EPYC).", "HSE06 single point (20 atoms, 9 k-points): 18 s on 32 vCPUs (AMD EPYC).", "HSE06+SOC single point (20 atoms, 9 k-points): 1.7 min on 32 vCPUs (AMD EPYC).", "Together these used 90 vCPU-minutes."]}}